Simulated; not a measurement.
{"formula": "YMnTeO6", "space_group": "C2/c", "property": "dielectric response", "method": {"name": "r²SCAN+U (U = 1.7 eV on Mn) finite displacements for the vibrations and the Born charges, by forces and Berry phases, and HSE06 perturbation theory for the electronic permittivity, at 0 K, in its magnetic order", "program": "dft", "known_error": "In our tests of this method on magnetic insulators in which HSE06 gave a value, most of them with a U, the electronic permittivity was typically 5% from the measured one (12 crystals, whose mean errors reached 10%), and the static one typically 7% (15, many measured at room temperature, whose mean errors reached 21%)."}, "notes": ["Perturbation theory here doesn't take r²SCAN with spin, so the electronic permittivity is HSE06's, on the same structure.", "The indices and the reflectance, at normal incidence, hold well below the gap and above the vibrations, and the polarisability is by Clausius and Mossotti's relation. A single permittivity is a mean over directions, and the single index and the reflectance follow from the mean electronic permittivity. The principal indices are listed lowest first, and the birefringence is their spread.", "Tensors have x along a and y in the plane of a and b, and a Born tensor is that of the atom at its site's listed position, with a row for each direction of the field. An element's sites are numbered in the structure's order.", "The listed frequencies are harmonic, at Γ and transverse, with each degenerate set given once. Stability away from Γ wasn't calculated.", "The values leave out spin–orbit coupling.", "The remaining notes are on the crystal's structure and ground state.", "In our tests on oxides, the gap in r²SCAN with a U missed measured ones by 0.5 eV on average, and was about as often too wide as too narrow.", "r²SCAN+U can choose the wrong magnetic order, or give one to a crystal that really has none.", "With a U, an order of the d orbitals can distort a crystal far more than it really does."], "structure": {"cell": {"a": 5.283, "b": 8.736, "c": 9.715, "beta": 91.46}, "sites": [["Y", "4a", 0, 0, 0], ["Mn", "4e", 0, 0.3294, 0.25], ["Te", "4e", 0, 0.6665, 0.25], ["O", "8f", 0.1361, 0.4978, 0.3592], ["O", "8f", 0.1565, 0.1881, 0.8679], ["O", "8f", 0.1889, 0.1737, 0.3541]], "relaxed_in": "r²SCAN+U (U = 1.7 eV on Mn)", "starting_structure": "a calculated one from the Open Quantum Materials Database"}, "values": {"static_permittivity": 13.5, "electronic_permittivity": 3.86, "ionic_permittivity": 9.6, "refractive_index": 1.96, "principal_refractive_indices": [1.845, 1.98, 2.062], "birefringence": 0.217, "reflectance_below_the_gap": 0.106, "electronic_polarisability_Å3_per_formula_unit": 13.1, "static_permittivity_tensor": [[15.4, 0, -0.2], [0, 13.5, 0], [-0.2, 0, 11.4]], "electronic_permittivity_tensor": [[3.9, 0, 0.09], [0, 4.25, 0], [0.09, 0, 3.42]], "born_charges_e": [{"site": "Y", "mean": 4.31, "tensor": [[3.83, -0.11, 0.14], [0.03, 4.22, -0.03], [-0.09, -0.2, 4.87]]}, {"site": "Mn", "mean": 3.07, "tensor": [[3.35, 0, 0.17], [0, 3.81, 0], [0.16, 0, 2.05]]}, {"site": "Te", "mean": 5.15, "tensor": [[5.87, 0, -0.53], [0, 5.7, 0], [0.05, 0, 3.88]]}, {"site": "O1", "mean": -2.0, "tensor": [[-1.86, 0.08, -0.49], [-0.07, -2.45, -0.14], [-0.74, -0.1, -1.71]]}, {"site": "O2", "mean": -2.09, "tensor": [[-2.08, 0.1, 0.26], [0.04, -2.25, 0.67], [0.23, 0.85, -1.95]]}, {"site": "O3", "mean": -2.17, "tensor": [[-2.58, 0.38, 0.33], [0.41, -2.17, 0.7], [0.45, 0.67, -1.75]]}], "infrared_active_frequencies_cm-1": [137, 142, 147, 173, 175, 177, 202, 226, 232, 262, 288, 309, 330, 339, 360, 407, 408, 415, 510, 532, 565, 568, 589, 602, 665, 676, 734], "permittivity_that_each_adds": [0.0, 0.38, 1.22, 0.31, 1.24, 0.66, 0.56, 0.05, 0.08, 1.27, 0.27, 0.3, 0.09, 0.02, 0.12, 0.65, 0.41, 0.17, 0.68, 0.39, 0.09, 0.19, 0.01, 0.24, 0.06, 0.11, 0.04], "other_optical_frequencies_cm-1": [104, 106, 142, 175, 230, 262, 286, 308, 326, 338, 363, 374, 414, 425, 440, 517, 540, 583, 588, 594, 658, 673, 740, 754], "highest_polar_longitudinal_frequency_cm-1": 781}, "ground_state": {"method": "r²SCAN+U", "program": "dft", "energy_above_hull_meV_per_atom": 0, "magnetic_order": "antiferromagnetic"}, "notes_on_the_results": {"notes": ["Of the 9.60 that the ions add to the mean permittivity, 1.27 comes from the vibration at 262 cm⁻¹ (kinetic energy 85% O), 1.24 from that at 175 cm⁻¹ (73% Y and 14% O) and 1.22 from that at 147 cm⁻¹ (51% O and 37% Y). The lowest vibration that adds 0.1 or more is at 142 cm⁻¹ (89% Y), and adds 0.38. The polar vibrations' mean frequency, weighted by what each adds and taken over inverse squares, is 217 cm⁻¹.", "The lowest optical vibration's kinetic energy is 48% Te, 28% O and 24% Mn, and the highest one's 85% O and 12% Te.", "The structure's symmetry forbids piezoelectricity.", "For comparison, the crystal was relaxed again and calculated wholly in PBEsol, with a U of 3.9 eV on Mn. Its volume there is 0.3% smaller. Its gap on the k-mesh is then 1.52 eV. That gives a mean electronic permittivity of 4.54 and a static one of 14.7, with the lowest vibration at 103 cm⁻¹. That relaxation, and any run in PBEsol with phonons or Berry phases, count in this record's times, but not in its values.", "The remaining notes are on the crystal's structure and ground state.", "The crystal's relaxation began in space group P-31c with 18 atoms in the primitive cell, and didn't keep that symmetry."]}, "run_times": {"this_property": ["r²SCAN+U finite-difference Γ-point phonons with their ground state (36 atoms, 45 k-points, spin-polarised): 23 min on 16 vCPUs (AMD EPYC).", "r²SCAN+U single point with Berry-phase polarisation, 28 runs (36 atoms, 72 k-points, spin-polarised): 39 to 94 s each on 16 vCPUs (AMD EPYC), summing to 32 min.", "HSE06 single point (36 atoms, 12 k-points, spin-polarised): 6.2 min on 16 vCPUs (AMD EPYC).", "HSE06 DFPT permittivity and Born charges with their ground state (36 atoms, 12 k-points, further k-points of its own for the field's response, spin-polarised): 8.8 min on 32 vCPUs (AMD EPYC).", "PBEsol+U single point, 2 runs (36 atoms, 24 k-points, spin-polarised): 27 to 36 s each on 4 vCPUs (AMD EPYC).", "PBEsol+U single point (36 atoms, 90 k-points, spin-polarised): 27 s on 16 vCPUs (AMD EPYC).", "PBEsol+U search for the lowest filling of the orbitals (36 atoms, 6 k-points, spin-polarised, light settings): 12 s on 4 vCPUs (AMD EPYC).", "PBEsol+U relaxation (36 atoms, 24 k-points, spin-polarised, 7 steps): 32 s on 16 vCPUs (AMD EPYC).", "PBEsol+U single point with band energies, 3 runs (36 atoms, 90 k-points, spin-polarised): from 42 s (bands at 34 k-points) to 54 s (bands at 47 k-points) on 16 vCPUs (AMD EPYC), summing to 2.4 min.", "PBEsol+U DFPT Γ-point phonons, permittivity and Born charges with their ground state (36 atoms, 45 k-points, further k-points of its own for the field's response, spin-polarised): 7.0 min on 16 vCPUs (AMD EPYC).", "Together these used 24 vCPU-hours."]}}